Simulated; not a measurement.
{"formula": "EuRu2GeAs", "space_group": "I4mm", "property": "electric field gradients and quadrupole couplings", "method": {"name": "r²SCAN", "program": "dft", "known_error": "In our tests on 74 crystals, none a known magnet or with a U, 83 quadrupole couplings lay typically 10% from the measured ones, but small ones can be far off, and in four salts with nearly degenerate d orbitals Fe's Mössbauer splittings were mostly 1.6 to 3 times too large."}, "notes": ["The gradients are for atoms at rest. Vzz is the tensor's principal value of largest size. A coupling is the size of eQVzz/h, for the isotope's tabulated quadrupole moment Q (Stone, IAEA, INDC(NDS)-0833, 2021).", "Spin–orbit coupling is left out, which can move the gradients at and beside Eu. In our tests it moved some heavy elements' by next to nothing, and Bi's in Bi₂Se₃ by over half.", "We haven't compared a gradient at Eu with measurement, so the known error doesn't cover it.", "The gradients are those of the magnetic state, whose order, uneven filling of the orbitals or slight distortion can give a site a gradient or an asymmetry that the structure's symmetry forbids. Where it makes a site's atoms differ, the largest is given. An NQR line leaves out the hyperfine field of that order, which would split it.", "The remaining notes are on the crystal's structure and ground state.", "r²SCAN puts Eu's filled 4f levels too high, which narrows the gap of a compound of divalent Eu or closes it, and its volume can be 5% too small. It also binds trivalent Eu too weakly, by about 0.6 eV for each Eu atom beyond its usual error, in our test against measurement.", "r²SCAN can choose the wrong magnetic order in a metal."], "caution": "Some of these results are doubtful; see the notes after them.", "values": {"sites": {"Eu": {"Vzz_1e21_V_per_m2": -14.2, "asymmetry": 0.0, "isotope": "151Eu", "quadrupole_coupling_size_MHz": 311, "highest_NQR_line_MHz": 93.3}, "Ru": {"Vzz_1e21_V_per_m2": 3.04, "asymmetry": 0.31, "isotope": "101Ru", "quadrupole_coupling_size_MHz": 33.8, "highest_NQR_line_MHz": 9.96}, "Ge": {"Vzz_1e21_V_per_m2": 10.5, "asymmetry": 0.0, "isotope": "73Ge", "quadrupole_coupling_size_MHz": 49.8, "highest_NQR_line_MHz": 8.29}, "As": {"Vzz_1e21_V_per_m2": 8.46, "asymmetry": 0.0, "Vzz_axis": "along c", "isotope": "75As", "quadrupole_coupling_size_MHz": 63.6, "highest_NQR_line_MHz": 31.8}}}, "structure": {"cell": {"a": 4.231, "c": 10.294}, "sites": [["Eu", "2a", 0, 0, 0], ["Ru", "4b", 0, 0.5, 0.2479], ["Ge", "2a", 0, 0, 0.364], ["As", "2a", 0, 0, 0.6343]], "relaxed_in": "r²SCAN", "starting_structure": "a calculated one from the Open Quantum Materials Database"}, "ground_state": {"method": "r²SCAN", "program": "dft", "energy_above_hull_meV_per_atom": 0, "magnetic_order": "ferromagnetic", "kind_of_order_is_decided_in_this_method": false}, "notes_on_the_results": {"notes": ["By Löwdin's projections, As's p orbital along the axis of Vzz holds 1.09 electrons, and the two across it 1.18 each on average. These counts move charge from anions to cations, so they compare only between sites with like neighbours, and to about 0.03 electron. In our tests an imbalance of under 0.2 electron followed the gradient poorly.", "At Eu, Ru and Ge, a coarser mesh of k-points may change the gradient by up to a quarter, or by 0.04 × 10²¹ V/m² where it is small.", "The remaining notes are on the crystal's structure and ground state.", "The magnetic order is undecided, since the lowest states are too close to rank with confidence."]}, "run_times": {"this_property": ["r²SCAN single point with electric field gradients (5 atoms, 4,608 k-points, spin-polarised): 47 s on 16 vCPUs (AMD EPYC).", "r²SCAN single point with electric field gradients (5 atoms, 2,025 k-points, spin-polarised): 71 s on 4 vCPUs (AMD EPYC).", "r²SCAN single point (5 atoms, 12×12×12 k-mesh, spin-polarised): 73 s on 4 vCPUs (AMD EPYC).", "Together these used 22 vCPU-minutes."]}}